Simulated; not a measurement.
{"formula": "CrHfVO6", "space_group": "P4_2nm", "property": "refractive index and optical absorption", "method": {"name": "r²SCAN+U by independent particles, moved to HSE06's gap, without excitons, local fields, phonons or spin–orbit coupling", "program": "dft", "known_error": "We have no test on magnets, and in our tests on 54 other crystals with direct gaps over 1.2 eV, it missed the refractive index measured below the gap by 3% on average."}, "notes": ["The onsets share the error of HSE06's gap. In our tests on 44 magnetic insulators of 3d metals, HSE06 missed the measured gap, mostly an edge of absorption, by 0.7 eV on average, and was usually too wide.", "Coordinates of k are in the reciprocal axes of the conventional cell.", "The remaining notes are on the crystal's structure and ground state.", "In our tests on oxides, the gap in r²SCAN with a U missed measured ones by 0.5 eV on average, and was about as often too wide as too narrow.", "r²SCAN+U can choose the wrong magnetic order, or give one to a crystal that really has none."], "caution": "Some of these results are doubtful; see the notes after them.", "structure": {"cell": {"a": 4.622, "c": 8.989}, "sites": [["Cr", "2a", 0, 0, 0], ["Hf", "2a", 0, 0, 0.3298], ["V", "2a", 0, 0, 0.6632], ["O", "4c", 0.1838, 0.1838, 0.8286], ["O", "4c", 0.1962, 0.1962, 0.5178], ["O", "4c", 0.2081, 0.2081, 0.1627]], "relaxed_in": "r²SCAN+U (U = 1 eV on Cr and 1 eV on V)", "starting_structure": "a calculated one from the Alexandria database"}, "values": {"refractive_index_at_long_wavelengths": 2.6, "electronic_permittivity": 6.76, "refractive_index_at_589_nm": 3.04, "refractive_index_at_589_nm_by_polarisation": {"across c": 2.99, "along c": 3.12}, "birefringence_at_long_wavelengths": 0.154, "birefringence_at_589_nm": 0.129, "abbe_number": null, "onset_of_direct_absorption_at_1_per_μm_eV": 2.22, "onset_above_band_gap_eV": 0.21, "onset_of_direct_absorption_at_10_per_μm_eV": 2.57, "direct_absorption_at_589_nm_per_μm": 0, "efficiency_of_an_ideal_solar_cell_0.5_μm_thick_by_direct_absorption_percent": 16.5}, "ground_state": {"method": "r²SCAN+U", "program": "dft", "energy_above_hull_meV_per_atom": 95, "magnetic_order": "ferromagnetic"}, "notes_on_the_results": {"notes": ["Every transition is moved up by 1.15 eV, which makes the least direct gap 2.10 eV, as in HSE06. The band gap in HSE06 is 2.01 eV, and without phonons nothing is absorbed between the two.", "The transition across r²SCAN+U's least direct gap, at a point near k = (0.5, 0.5, 0.17), is forbidden or nearly so: its Kane energy 2|p|²/m is under 0.01 eV. The first transition at that point whose mean Kane energy is 1 eV or more lies 2.08 eV higher.", "The polarisations' onsets lie close together: their spread, from where one reaches 1 per μm to where all do, is 0.06 eV.", "Up to 9 eV, the mean ε₂, smoothed by 0.1 eV, has peaks of 7.6 at 2.9 eV, 7.9 at 4.3 eV and 6.7 at 7.5 eV.", "The mean index rises by 0.4691 from 656 to 486 nm, for an Abbe number of 4.4, which doesn't count, since the crystal absorbs at or near those wavelengths.", "Sunlight (AM1.5G) offers 14.3 mA/cm² above the band gap of 2.01 eV, of which a film 500 nm thick on a mirror, with no reflection at its front, absorbs 10.5 by direct transitions. With only the radiative loss of a perfect absorber with that gap, a film's efficiency would be 16.5%. That is as uncertain as the absorption near the edge.", "The shift exceeds the gap that it corrects, so the strength of the absorption near the edge is uncertain. Where that absorption is strong, the index is uncertain too, even at long wavelengths. In a magnet one shift for all transitions is crude, and those within an ion's own shell, which colour many such crystals, are missing."]}, "run_times": {"this_property": ["HSE06 single point with band energies (18 atoms, 75 k-points, bands at 7 k-points, spin-polarised): 58 s on 16 vCPUs (AMD EPYC).", "r²SCAN+U single point with independent-particle optics (18 atoms, 256 k-points, 168 bands, k·p interpolation between the k-points, spin-polarised): 66 s on 16 vCPUs (AMD EPYC).", "r²SCAN+U single point with independent-particle optics (18 atoms, 256 k-points, 1 k-point for the optics, 53 empty bands, spin-polarised): 52 s on 16 vCPUs (AMD EPYC).", "Together these used 47 vCPU-minutes."]}}